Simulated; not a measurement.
{"formula": "Cd0.75Fe0.25Se", "space_group": "P6_3mc", "property": "random alloy", "of": {"alloy": "Cd1-xFexSe", "x": 0.25}, "method": {"name": "r²SCAN+rVV10 on a special quasirandom cell of 64 atoms, at 0 K and without the entropy of mixing; the gap is HSE06's without spin–orbit coupling, from that cell's highest filled level to its lowest empty one", "program": "The DFT code, and icet 4.0 for the arrangement", "known_error": "In our tests on 44 magnetic insulators of 3d metals, HSE06 missed the measured gap, mostly an edge of absorption, by 0.7 eV on average, and was usually too wide."}, "notes": ["Those differ slightly, which adds to the error of any difference between the runs, and can by itself fail a check.", "The gap is that of one small arrangement, whose outermost levels may lie on a few atoms, so it can differ in a larger cell.", "The cell's spins were started in the antiferromagnetic order that was found for FeSe. No other start was tried, so a lower state may exist, and a real alloy's spins may be disordered. The mixing energy is taken from each end member's own lowest state, which for CdSe has no moments.", "Without a U, r²SCAN's gap in a compound with moments on an open d shell can be several times too narrow, or missing.", "HSE06 can hold up the moments of an open d shell, and open a false gap in a compound that is really a metal, or make a real gap far too wide.", "r²SCAN+rVV10 can choose the wrong magnetic order for an end member, or give one to a crystal that really has none.", "The distances are means over each shared site's 4 nearest atoms."], "structure": {"cell": {"a": 4.229, "c": 6.924}, "sites": [[{"Cd": 0.75, "Fe": 0.25}, "2b", "1/3", "2/3", 0], ["Se", "2b", "1/3", "2/3", 0.3748]], "relaxed_in": "r²SCAN+rVV10", "starting_structure": "one between the relaxed CdSe and FeSe, both begun in the structure of CdSe, which is a measured one from the Crystallography Open Database"}, "values": {"band_gap_eV": 1.96, "mixing_energy_meV_per_atom": 13.1, "interaction_parameter_eV_per_shared_site": 0.14, "formation_energy_eV_per_atom": -0.593, "net_spin_moment_μB_per_atom": 0.0, "mean_sizes_of_spin_moments_in_atomic_spheres_μB": {"Fe": 3.34}, "density_g_per_cm3": 5.49, "volume_Å3_per_atom": 26.81, "volume_above_vegards_law_percent": 0.3, "mean_nearest_neighbour_distances_Å": {"Cd–Se": 2.64, "Fe–Se": 2.46}}, "ground_state": {"method": "r²SCAN+rVV10", "program": "dft", "energy_above_hull_meV_per_atom": 48}, "notes_on_the_results": {"notes": ["Among measured and predicted phases the hull is of CdSe (P6_3mc) and FeSe (P4/nmm), and lies 35 meV per atom below the end members in this structure, from which the mixing energy is taken.", "The search for the arrangement kept half of the Fe atoms on the sites of each direction of spin, as a random alloy has them on average.", "The structure is the supercell's average, in CdSe's symmetry, and the atoms lie up to 0.28 Å from its sites. A learned potential took the relaxation's first steps, and DFT finished it.", "The formation energy is relative to hcp Cd, ferromagnetic bcc Fe and trigonal Se.", "Another structure of this formula, one from the Materials Project in space group P3m1, lies 11 meV per atom above the crystal."]}, "run_times": {"this_property": ["r²SCAN+rVV10 single point, 2 runs (4 atoms): 6 s (486 k-points) and 10 s (108 k-points, spin-polarised) on 4 vCPUs (AMD EPYC).", "r²SCAN+rVV10 single point (64 atoms, 3×3×3 k-mesh, spin-polarised): 9.3 min on 16 vCPUs (Intel Xeon).", "r²SCAN+rVV10 relaxation (4 atoms, 108 k-points, 5 steps): 6 s on 4 vCPUs (AMD EPYC 9R45).", "r²SCAN+rVV10 relaxation (64 atoms, 3×3×3 k-mesh, spin-polarised, 4 steps): 14 min on 16 vCPUs (Intel Xeon).", "r²SCAN+rVV10 single point with band energies, 2 runs (4 atoms, 108 k-points): 7 s (bands at 3 k-points) and 12 s (bands at 64 k-points) on 4 vCPUs (Intel Xeon).", "r²SCAN+rVV10 single point with band energies, 2 runs (64 atoms, 3×3×3 k-mesh, spin-polarised): 8.1 min (bands at 7 k-points) and 17 min (bands at 36 k-points) on 16 vCPUs (Intel Xeon).", "The learned potential PET-OMat, first guess at the structure, which DFT may not use (4 atoms): 9 s on 4 vCPUs (AMD EPYC).", "r²SCAN+rVV10 single point, 6 runs (spin-polarised): from 22 s (4 atoms, 144 k-points) to 2.0 min (8 atoms, 243 k-points, light settings) on 4 vCPUs (AMD EPYC), summing to 4.2 min.", "r²SCAN+rVV10 single point (8 atoms, 300 k-points, spin-polarised, light settings): 50 s on 16 vCPUs (AMD EPYC).", "r²SCAN+rVV10 relaxation, 2 runs (4 atoms, spin-polarised): 80 s (600 k-points, 8 steps) and 3.5 min (2,890 k-points, 4 steps) on 16 vCPUs (AMD EPYC).", "r²SCAN+rVV10 relaxation (4 atoms, 196 k-points, spin-polarised, 5 steps): 1.8 min on 4 vCPUs (AMD EPYC).", "r²SCAN+rVV10 single point, 3 runs: from 6 s (4 atoms, 486 k-points, light settings) to 27 s (8 atoms, 224 k-points, spin-polarised) on 4 vCPUs (AMD EPYC), summing to 44 s.", "r²SCAN+rVV10 single point, 4 runs (spin-polarised, light settings): from 10 s (8 atoms, 300 k-points) to 28 s (16 atoms, 216 k-points) on 16 vCPUs (AMD EPYC), summing to 65 s.", "r²SCAN+rVV10 relaxation, 2 runs (8 atoms, spin-polarised, 6 steps): 15 s (90 k-points) and 18 s (224 k-points) on 16 vCPUs (AMD EPYC).", "r²SCAN+rVV10 single point with band energies, 3 runs (8 atoms, 224 k-points, spin-polarised): from 10 s (bands at 8 k-points) to 26 s (bands at 151 k-points) on 16 vCPUs (AMD EPYC), summing to 47 s.", "The learned potential PET-OMat, relaxations of the shaken end members, with the choice of their supercell (64 atoms): 30 s on 4 vCPUs (AMD EPYC).", "icet and the learned potential PET-OMat, search for a special quasirandom structure, and its relaxation to start DFT from, 2 runs (64 atoms): 29 to 45 s each on 4 vCPUs (AMD EPYC).", "HSE06 single point (64 atoms, 4 k-points, spin-polarised): 16 min on 32 vCPUs (Intel Xeon).", "Together these used 24 vCPU-hours.", "Its runs, timed or not, include those on its pure end members."]}}